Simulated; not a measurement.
{"title": "Selective deposition: binding and first reactions of BCl₃ [boron trichloride] on methylated amorphous SiO₂ (a model of SiOCH), with 2.8 Si–CH₃ and 1.4 OH per nm²", "notation": "A star marks what is bound to the surface.", "series": [{"series": "Selective deposition: BCl₃ [boron trichloride] on each surface", "what_changes": "the surface"}, {"series": "Selective deposition: each precursor on methylated amorphous SiO₂ (a model of SiOCH), with 2.8 Si–CH₃ and 1.4 OH per nm²", "what_changes": "the precursor"}], "method": {"slab": "The slab was cut from a glass that the learned potential PET-MAD-S 1.6 quenched from the melt, and that r²SCAN+rVV10 relaxed to zero stress. Its lower part is held, and the cut bonds there are capped with H or OH. That potential chose which silanols to condense, and CH₃ then took the place of four of the six OH that were left. One OH lies in the open, and the other is sheltered, on a Si that also bears a CH₃. r²SCAN+rVV10 relaxed that, and found none of a learned potential's annealed forms lower. For this record DFT relaxed all but the 34 held atoms of the slab's 109 (Si₂₉C₄H₂₀O₅₆), in a periodic cell of 12.05 by 12.04 Å at 91° (1.45 nm²) that is 30 Å high.", "dft": "Plane-wave PAW DFT, with a cutoff of 540 eV (around which the plane waves fade out), the Γ point alone, Gaussian smearing of 0.01 eV and a dipole correction. Each gas is one molecule in a box, at the same cutoff. Structures were converged on r²SCAN+rVV10's own forces, to 0.03 eV/Å unless a doubt says otherwise, by our optimiser, in which a learned potential only chooses the next point. Each energy is then a single point with a search for lower electronic states, magnetic ones included. The values in HSE06-D3(BJ), optB88-vdW, rev-vdW-DF2 and ωB97M-V are such single points on r²SCAN+rVV10's structures, and not those methods' own minima or saddles.", "search_for_poses": "Poses of the whole molecule were proposed by the learned potential PET-MAD-S 1.6.0 and another learned potential, from 208 starts and by brief heating. DFT relaxed 6 of the lowest. The bound state is the lowest that stayed whole, of those and of the reactions' own starts, and a lower one may exist.", "search_for_reactions": "The sorts of reaction were chosen by rule, from the molecule's groups and the face's sites. Each was searched with the potential PET-MAD (PET-MAD-S 1.6, learned from r²SCAN without spin), with D3(BJ) added, from many docked starts at a few sites of each kind and from the lowest poses, by climbing from half-made bonds and by driving them. A second search with a learned potential proposed further paths. DFT followed the likeliest paths of the likeliest sorts, going by their tops and by how firmly their products are held. A product is its own path's, and a lower one may lie at another site. A saddle has a negative curvature in DFT, and was followed down on both sides. No barrier was searched for between the gas, the bound state and a path's own start. A lower path, or another reaction altogether, may exist.", "warnings": "The optimiser's points go through the program's interface for dynamics, which can warn of a trajectory's energy whenever the search jumps to an unrelated structure. A real change of electronic state at a given structure shows against its single point, and is then listed as a doubt.", "states": "All of these are r²SCAN+rVV10's, unless a key names another method. An atom's number is its place in the cell, and a bonded neighbour is any atom within about 1.3 times the sum of the covalent radii, which at a saddle can be a mere contact. Energies count from the surface before the step, with any arriving gas far away. An imaginary wavenumber is from DFT's curvature along a direction that the optimiser's model gave, so its size is a lower limit. A slab's gap and edges are those of the whole thin slab at its k-points, surface states and underside included, so they aren't the material's own. Where a molecule has no bound empty level, its LUMO is a state of its box. The dipole is the whole cell's, and is positive where its positive end is on top. Lists of vibrations hold the other atoms still, and so can give a smaller imaginary one. Positions are those of the molecule and the atoms that hold it, with the vacuum along +z."}, "known_errors": ["This method's transition states missed our check against measurements: r²SCAN+rVV10 put 18 of 19, mostly of small molecules on silicon and metals, lower against the gas than experiments do, and was off by 0.38 eV on average (76% of their mean size, or 3.7 decades in a rate at 250 °C), and rev-vdW-DF2 by 0.30 eV (59%). A second check judged r²SCAN+rVV10's mean errors by pass marks that we fixed beforehand. Its measurements are mostly of small molecules, and its desorptions mostly of weakly bound ones, near 200 K. The 55 free-energy barriers to desorption from metals were 22% off, mostly too high, which passes, but is no better than guessing one value for all (rev-vdW-DF2 was 30% off, mostly too low, and misses). Without Au and Ag r²SCAN+rVV10's error is 32%, which would miss. The 31 on bare oxides and graphite were 18% off, which passes (rev-vdW-DF2 was 29% off, and misses). The 20 prefactors of desorption were 1.5 decades off, mostly too high, which only just passes, but is no better than guessing one value for all. The 16 free-energy barriers to a first reaction on metals were 26% off, mostly too low, which misses (rev-vdW-DF2 was 26% off, mostly too low, and misses). The 14 free-energy barriers to a layer's decomposition on metals were 51% off, mostly too high, which misses, and is no better than guessing one value for all (rev-vdW-DF2 was 50% off, and misses). The worst was four times too high, in a perfect layer that left its fragments no free site, and 3 more layers gave no value. The 10 chances that a precursor reacts at a collision were 4.2 decades off, too high in 8, which misses, and is no better than guessing one value for all (rev-vdW-DF2 was 4.0 decades off, too high in 8, and misses). About half of those references are our estimates from the dose that saturates a face, whereas the calculation is for its best site. The 12 chances that H₂ or CH₄ reacts at a collision with a metal were 1.6 decades off, too high in 12, which passes (rev-vdW-DF2 was 1.0 decades off, too high in 10, and passes). The 43 full layers' densities were 27% off, which misses. On metals the outcome was right for 42 of 43 molecules that react on heating, and 18 of 27 that leave whole, which misses. Another 5 of its slowest cases hadn't ended. No rate was checked for a precursor of Mo, Ru or Hf, on a native oxide, or for any precursor on a layer.", "In r²SCAN+rVV10, 39 bound states moved by 0.02 eV on average (1% of the binding), and by 0.2 eV at most. The tops of 34 fastest reactions moved by 0.11 eV (11% of the barrier): four were lower by 0.1 to 0.5 eV, and three were higher, the worst by 0.8 and 1.2 eV. Once a slower reaction's top fell by 0.5 eV, which made it the fastest. Both searches share their potentials and their rules for sites, so they can miss the same path.", "Outside the rates, energies are electronic ones, extrapolated to no smearing, with no zero-point, thermal or entropy terms and no spin–orbit coupling. They hold for this slab and coverage, and the slab's size wasn't varied for this case.", "The face is one ideal slab, without steps, defects or impurities other than any that its description names, and it carries one such molecule in each cell.", "These are calculated steps on ideal slabs, and no forecast of whether or where a film grows, even where the methods agree. A rule that we built on such steps called 22 of 50 published cases of selective deposition rightly (44%), where always saying “no selectivity” gets 25.", "The SiOCH slab may not be in its lowest form. "], "doubts": ["This is one patch of 1.5 nm² of one glass, whose sites differ from each other and from other patches'. It has strained small rings, and hollows about 5 Å deep. Its methyls are all on top, where a real low-k film also has them inside, and often pores."], "binding": {"value": {"quantity": "adsorption energy, which is negative where it binds. With its sign turned it's the barrier to desorption, if none lies in the way of adsorption", "eV": {"r²SCAN+rVV10": -0.46, "HSE06-D3(BJ)": -0.52, "optB88-vdW": -0.46, "rev-vdW-DF2": -0.32, "ωB97M-V": -0.54}, "agreement": "The slab's 5 methods with dispersion agree on the sign, and span 0.22 eV, or 48% of r²SCAN+rVV10's value."}, "relaxed_poses_above_the_lowest_in_r²SCAN+rVV10_eV": "0.00, 0.01, 0.01, 0.01, 0.05, 0.05. These are the relaxations' own energies, before any search for a lower magnetic state.", "held_by": "1 bond between its B and the face's O and 1 hydrogen bond between its Cl and the face's H", "shortest_distances_Å": {"its B to the face's O": 1.6, "its Cl to the face's H": 2.43}, "its_most_stretched_bond": "B–Cl, by 5%", "states": {"the surface alone": {"bonded_neighbours_Å": {"O106": "H107 0.96, Si71 1.62", "H107": "O106 0.96"}, "bader_charges_e": {"O106": -1.43, "H107": 0.61}, "gap_eV": {"r²SCAN+rVV10": 6.29, "HSE06-D3(BJ)": 7.33}, "band_edges_from_the_vacuum_eV": {"r²SCAN+rVV10": {"highest_filled": -7.73, "lowest_empty": -1.43}, "HSE06-D3(BJ)": {"highest_filled": -8.57, "lowest_empty": -1.24}}, "dipole_e_Å": -0.13}, "the free molecule": {"bonded_neighbours_Å": {"B110": "Cl111 1.74, Cl112 1.74, Cl113 1.74", "Cl111": "B110 1.74"}, "bader_charges_e": {"B110": 2.12, "Cl111": -0.71}, "homo_lumo_gap_eV": {"r²SCAN+rVV10": 5.6, "HSE06-D3(BJ)": 6.52}}, "the bound molecule": {"bonded_neighbours_Å": {"O106": "H107 0.97, B110 1.60, Si71 1.70", "H107": "O106 0.97", "B110": "O106 1.60, Cl112 1.81, Cl111 1.82, Cl113 1.83", "Cl111": "B110 1.82"}, "bader_charges_e": {"O106": -1.49, "H107": 0.65, "B110": 2.15, "Cl111": -0.73, "sum over the atoms from the gas": -0.03}, "gap_eV": {"r²SCAN+rVV10": 5.37, "HSE06-D3(BJ)": 6.22}, "dipole_e_Å": -0.55}}, "vibrations": {"method": "r²SCAN+rVV10, harmonic, with imaginary wavenumbers written as negative", "moving_atoms": "HBCl3O", "zero_point_energy_less_the_reactants_eV": 0.04, "wavenumbers_per_cm": [3702, 1184, 793, 765, 685, 612, 481, 358, 349, 273, 246, 221, 147, 99, 88, 54, 45, 18]}, "positions_Å": "Si71 10.01 12.76 14.44; O106 10.73 13.01 15.95; H107 10.20 13.52 16.58; B110 12.12 12.65 16.67; Cl111 13.42 13.24 15.55; Cl112 12.12 10.86 16.93; Cl113 11.99 13.62 18.22"}, "reactions": [{"sort": "exchange of its Cl with the face's O–H", "equation": "O–H* + BCl₃ → O–BCl₂* + HCl", "reacting_bonds": {"where_the_path's_search_began": "at an OH bonded to one Si, with that group's own hydrogen", "bonds_to_form": ["H107–Cl113", "B110–O106"], "bonds_to_break": ["O106–H107"], "bonds_free_to_break_or_stay": ["B110–Cl113"]}, "outcome": "One saddle was found on the path.", "values": [{"quantity": "barrier, from the bound molecule to the highest saddle", "eV": {"r²SCAN+rVV10": 0.6, "HSE06-D3(BJ)": 0.64, "optB88-vdW": 0.54, "rev-vdW-DF2": 0.51, "ωB97M-V": 0.77}, "agreement": "The slab's 5 methods with dispersion span 0.26 eV, or 43% of r²SCAN+rVV10's value."}, {"quantity": "energy of the highest saddle, from the reactants apart", "eV": {"r²SCAN+rVV10": 0.14, "HSE06-D3(BJ)": 0.12, "optB88-vdW": 0.08, "rev-vdW-DF2": 0.19, "ωB97M-V": 0.23}, "agreement": "The slab's 5 methods with dispersion agree on the sign, and span 0.15 eV, or 107% of r²SCAN+rVV10's value."}, {"quantity": "reaction energy with all the products on the surface, from the reactants apart", "eV": {"r²SCAN+rVV10": -0.79, "HSE06-D3(BJ)": -0.87, "optB88-vdW": -0.92, "rev-vdW-DF2": -0.74, "ωB97M-V": -0.85}, "agreement": "The slab's 5 methods with dispersion agree on the sign, and span 0.18 eV, or 23% of r²SCAN+rVV10's value."}, {"quantity": "reaction energy with the by-product in the gas, from the reactants apart", "eV": {"r²SCAN+rVV10": -0.67, "HSE06-D3(BJ)": -0.71, "optB88-vdW": -0.74, "rev-vdW-DF2": -0.62, "ωB97M-V": -0.74}, "agreement": "The slab's 5 methods with dispersion agree on the sign, and span 0.12 eV, or 18% of r²SCAN+rVV10's value."}, {"quantity": "desorption energy of the by-product, which includes the surface's relaxation afterwards, with no barrier searched for", "eV": {"r²SCAN+rVV10": 0.13, "HSE06-D3(BJ)": 0.15, "optB88-vdW": 0.18, "rev-vdW-DF2": 0.12, "ωB97M-V": 0.11}, "agreement": "The slab's 5 methods with dispersion agree on the sign, and span 0.07 eV, or 54% of r²SCAN+rVV10's value."}], "states": [{"state": "the path's start", "is": "a minimum", "energy_eV": -0.46, "lengths_Å": {"H107–Cl113": 2.43, "B110–O106": 1.61, "O106–H107": 0.97, "B110–Cl113": 1.83}, "bonded_neighbours_Å": {"O106": "H107 0.97, B110 1.61, Si71 1.70", "H107": "O106 0.97", "B110": "O106 1.61, Cl112 1.81, Cl111 1.82, Cl113 1.83", "Cl113": "B110 1.83"}, "bader_charges_e": {"O106": -1.49, "H107": 0.65, "B110": 2.15, "Cl113": -0.73, "sum over the atoms from the gas": -0.03}, "gap_eV": {"r²SCAN+rVV10": 5.37, "HSE06-D3(BJ)": 6.22}, "dipole_e_Å": -0.54}, {"state": "the saddle", "is": "a saddle", "energy_eV": 0.14, "lengths_Å": {"H107–Cl113": 1.55, "B110–O106": 1.47, "O106–H107": 1.22, "B110–Cl113": 2.22}, "angles_deg": {"O106–H107–Cl113": 133, "B110–Cl113–H107": 56, "H107–O106–B110": 87, "Cl113–B110–O106": 84}, "imaginary_wavenumber_per_cm": 964, "bonded_neighbours_Å": {"O106": "H107 1.22, B110 1.47, Si71 1.66", "H107": "O106 1.22, Cl113 1.55", "B110": "O106 1.47, Cl112 1.77, Cl111 1.77, Cl113 2.22", "Cl113": "H107 1.55, B110 2.22"}, "bader_charges_e": {"O106": -1.58, "H107": 0.56, "B110": 2.16, "Cl113": -0.54}, "gap_eV": {"r²SCAN+rVV10": 5.97, "HSE06-D3(BJ)": 6.84}, "dipole_e_Å": -0.48}, {"state": "the path's end", "is": "a minimum", "energy_eV": -0.79, "lengths_Å": {"H107–Cl113": 1.29, "B110–O106": 1.35, "O106–H107": 2.1, "B110–Cl113": 3.71}, "bonded_neighbours_Å": {"O106": "B110 1.35, Si71 1.63", "H107": "Cl113 1.29", "B110": "O106 1.35, Cl112 1.75, Cl111 1.75", "Cl113": "H107 1.29"}, "bader_charges_e": {"O106": -1.66, "H107": 0.32, "B110": 2.25, "Cl113": -0.33}, "gap_eV": {"r²SCAN+rVV10": 6.15, "HSE06-D3(BJ)": 7.15}, "dipole_e_Å": -0.44}, {"state": "the surface after the step", "is": "a minimum", "lengths_Å": {"B110–O106": 1.33}, "bonded_neighbours_Å": {"O106": "B110 1.33, Si71 1.63", "B110": "O106 1.33, Cl112 1.75, Cl111 1.76"}, "bader_charges_e": {"O106": -1.65, "B110": 2.25}, "gap_eV": {"r²SCAN+rVV10": 6.3, "HSE06-D3(BJ)": 7.2}, "band_edges_from_the_vacuum_eV": {"r²SCAN+rVV10": {"highest_filled": -7.88, "lowest_empty": -1.58}, "HSE06-D3(BJ)": {"highest_filled": -8.58, "lowest_empty": -1.38}}, "dipole_e_Å": -0.29}, {"state": "the leaving gas", "is": "a molecule of HCl", "lengths_Å": {"H107–Cl113": 1.28}, "bonded_neighbours_Å": {"H107": "Cl113 1.28", "Cl113": "H107 1.28"}, "bader_charges_e": {"H107": 0.29, "Cl113": -0.29}, "homo_lumo_gap_eV": {"r²SCAN+rVV10": 7.77, "HSE06-D3(BJ)": 8.29}}], "vibrations_at_its_top": {"method": "r²SCAN+rVV10, harmonic, with imaginary wavenumbers written as negative", "moving_atoms": "HBCl3O", "zero_point_energy_less_the_reactants_eV": -0.1, "wavenumbers_per_cm": [1606, 1058, 920, 806, 733, 596, 502, 354, 295, 237, 171, 159, 111, 91, 45, 39, 14, -951]}, "positions_Å": {"the saddle": "Si71 10.24 0.70 14.45; O106 11.04 0.90 15.88; H107 10.84 1.58 16.88; B110 12.29 0.47 16.52; Cl111 13.77 1.16 15.82; Cl112 12.31 -1.19 17.10; Cl113 11.64 1.79 18.19", "the surface after the step": "Si71 10.28 0.69 14.47; O106 11.08 0.87 15.88; B110 12.21 1.30 16.44; Cl111 13.64 1.68 15.47; Cl112 12.30 1.50 18.18"}}], "rates": {"about": "Rates are by transition-state theory, from each named method's energies on r²SCAN+rVV10's structures, with a value for each temperature. The spread is the range of the methods' logarithms. rev-vdW-DF2 and optB88-vdW are close kin, so their agreement shows little. Gases are ideal, with their translation, rigid rotation, symmetry number and spin. Calculated vibrations are r²SCAN+rVV10's harmonic ones, of the whole molecule and of the surface's light atoms that it engages. A small imaginary one counts as real, and any under 50 cm⁻¹ is raised to that. Every site is taken to cover 0.2 nm², to match the calculated one, to ignore its neighbours and to trap each molecule that strikes it while it's empty. Desorption follows from that by detailed balance. “At once” marks a constant over kT/h, about 10¹³ s⁻¹, where this theory fails and no spread is given. A reaction's rate is how fast an unreacted site is converted for good, if that were its only reaction. A product can fall back until its by-product leaves, or until a further step uses it up, which is assumed to take a second. Only the time that a site spends unreacted is counted, so a rate can exceed that step's. The rate includes the wait for a molecule, so it can't exceed the collisions, and methods that all reach that limit may still differ on the barrier. Tunnelling, other conformers and a weakly bound molecule's free gliding are left out, so the spread isn't the whole error. These are single steps on an ideal face, and not rates of growth.", "celsius": [150, 250, 350, 450], "gas_pressure_Pa": 10, "log10_collisions_with_a_site_per_second": [4.4, 4.3, 4.3, 4.3], "the_whole_molecule": {"vibrations": "calculated", "entropy_of_adsorption_J_per_mol_K_at_250_C_and_1_bar": -169, "desorption": {"log10_rate_constant_per_second": {"r²SCAN+rVV10": [12.8, "at once", "at once", "at once"], "rev-vdW-DF2": ["at once", "at once", "at once", "at once"], "optB88-vdW": [12.8, "at once", "at once", "at once"], "HSE06-D3(BJ)": [12.1, 13.0, "at once", "at once"], "ωB97M-V": [11.8, 12.8, "at once", "at once"]}}, "log10_share_of_sites_taken_if_it_did_not_react": {"r²SCAN+rVV10": [-8.4, -9.2, -9.8, -10.2], "rev-vdW-DF2": [-10.0, -10.6, -10.9, -11.2], "optB88-vdW": [-8.4, -9.2, -9.8, -10.2], "HSE06-D3(BJ)": [-7.7, -8.7, -9.3, -9.8], "ωB97M-V": [-7.4, -8.5, -9.2, -9.6], "spread": [2.6, 2.1, 1.7, 1.6]}}, "reactions": [{"equation": "O–H* + BCl₃ → O–BCl₂* + HCl", "vibrations": "calculated", "over_its_transition_state_from_the_bound_molecule": {"log10_prefactor_per_second_at_250_C": 13.0, "arrhenius_activation_energy_eV_at_250_C": {"r²SCAN+rVV10": 0.47, "rev-vdW-DF2": 0.39, "optB88-vdW": 0.41, "HSE06-D3(BJ)": 0.51, "ωB97M-V": 0.64}, "log10_rate_constant_per_second": {"r²SCAN+rVV10": [7.4, 8.5, 9.2, 9.7], "rev-vdW-DF2": [8.4, 9.3, 9.9, 10.3], "optB88-vdW": [8.1, 9.1, 9.7, 10.2], "HSE06-D3(BJ)": [6.9, 8.1, 8.9, 9.4], "ωB97M-V": [5.3, 6.8, 7.8, 8.5], "spread": [3.1, 2.5, 2.1, 1.8]}}, "log10_reverse_rate_constant_per_second": {"r²SCAN+rVV10": [0.8, 2.8, 4.1, 5.1], "rev-vdW-DF2": [0.9, 2.8, 4.2, 5.1], "optB88-vdW": [0.1, 2.2, 3.7, 4.7], "HSE06-D3(BJ)": [0.2, 2.3, 3.7, 4.7], "ωB97M-V": [-1.0, 1.3, 2.9, 4.0], "spread": [1.9, 1.5, 1.3, 1.1]}, "desorption_of_its_by_product": {"log10_rate_constant_per_second": {"r²SCAN+rVV10": ["at once", "at once", "at once", "at once"], "rev-vdW-DF2": ["at once", "at once", "at once", "at once"], "optB88-vdW": [12.9, "at once", "at once", "at once"], "HSE06-D3(BJ)": ["at once", "at once", "at once", "at once"], "ωB97M-V": ["at once", "at once", "at once", "at once"]}}, "log10_chance_that_a_colliding_molecule_reacts_before_it_leaves": {"r²SCAN+rVV10": [-5.4, -5.1, -4.9, -4.7], "rev-vdW-DF2": [-6.0, -5.6, -5.3, -5.1], "optB88-vdW": [-4.6, -4.5, -4.4, -4.3], "HSE06-D3(BJ)": [-5.1, -4.9, -4.8, -4.6], "ωB97M-V": [-6.5, -6.0, -5.7, -5.4], "spread": [1.9, 1.5, 1.3, 1.1]}, "log10_rate_per_site_per_second": {"r²SCAN+rVV10": [-1.0, -0.8, -0.6, -0.5], "rev-vdW-DF2": [-1.6, -1.3, -1.0, -0.8], "optB88-vdW": [-0.2, -0.2, -0.1, 0.0], "HSE06-D3(BJ)": [-0.8, -0.6, -0.5, -0.3], "ωB97M-V": [-2.1, -1.7, -1.4, -1.1], "spread": [1.9, 1.5, 1.3, 1.1]}}]}, "run_times": ["placing of the adsorbate's starts, by geometry alone: 3 s on 4 vCPUs (AMD EPYC).", "relaxations with a learned potential, and not DFT, 2 runs (113 atoms): 3 to 26 s each on one shared H100.", "anneals by molecular dynamics, and relaxations with a learned potential, and not DFT, 2 runs (111 to 113 atoms): 12 to 36 s each on one shared H100.", "search for poses with the learned potential PET-MAD-S 1.6.0 and D3 (113 atoms): 1,852 s on 16 vCPUs (AMD EPYC).", "r²SCAN+rVV10 relaxation, with the learned potential PET-MAD choosing the steps, 10 runs (109 to 113 atoms): 37 to 141 s each on 16 vCPUs (AMD EPYC, Intel Xeon).", "r²SCAN+rVV10 single point, with a search for lower electronic states, 8 runs (109 to 113 atoms): 43 to 114 s each on 16 vCPUs (AMD EPYC, Intel Xeon).", "r²SCAN+rVV10 relaxation of a molecule in the DFT code, with the learned potential PET-MAD choosing the steps, 2 runs (2 to 4 atoms): 15 to 17 s each on 8 vCPUs (AMD EPYC, Intel Xeon).", "r²SCAN+rVV10 single point of a molecule in the DFT code, with a search for lower electronic states, 2 runs (2 to 4 atoms): 37 to 38 s each on 8 vCPUs (Intel Xeon).", "search for the step's paths with the learned potential PET-MAD and D3(BJ) (113 atoms): 4,250 s on 16 vCPUs (AMD EPYC).", "first guesses at the step's saddles with the learned potential PET-MAD and D3(BJ) (113 atoms): 369 s on 16 vCPUs (AMD EPYC).", "searches for saddles and their ends with a learned potential, and not DFT, 3 runs (113 atoms): 13 to 192 s each on one shared H100.", "turning groups about their bonds, with no energies: 5 s on 4 vCPUs (Intel Xeon).", "checks of the proposed structures with the learned potential PET-MAD and D3(BJ) (113 atoms): 329 s on 8 vCPUs (AMD EPYC).", "r²SCAN+rVV10 search for saddles and their ends in the DFT code, with the learned potential PET-MAD choosing the steps (113 atoms): 1,041 s on 32 vCPUs (Intel Xeon).", "rev-vdW-DF2 single point of a molecule in the DFT code, with a search for lower electronic states, 2 runs (2 to 4 atoms): 15 to 19 s each on 8 vCPUs (AMD EPYC, Intel Xeon).", "optB88-vdW single point of a molecule in the DFT code, with a search for lower electronic states, 2 runs (2 to 4 atoms): 15 to 20 s each on 8 vCPUs (AMD EPYC, Intel Xeon).", "HSE06-D3(BJ) single point of a molecule in the DFT code, with a search for lower electronic states, 2 runs (2 to 4 atoms): 16 to 19 s each on 8 vCPUs (AMD EPYC, Intel Xeon).", "ωB97M-V single point of a molecule in the DFT code, with a search for lower electronic states, 2 runs (2 to 4 atoms): 37 to 51 s each on 8 vCPUs (AMD EPYC, Intel Xeon).", "rev-vdW-DF2 single point, with a search for lower electronic states, 2 runs (109 to 113 atoms): 36 to 117 s each on 16 vCPUs (AMD EPYC, Intel Xeon).", "optB88-vdW single point, with a search for lower electronic states, 2 runs (109 to 113 atoms): 33 to 135 s each on 16 vCPUs (AMD EPYC, Intel Xeon).", "HSE06-D3(BJ) single point, with a search for lower electronic states (109 atoms): 15 s on one H200.", "ωB97M-V single point, with a search for lower electronic states (109 atoms): 31 s on one H200.", "rev-vdW-DF2 single points on 4 structures in the DFT code, with a search for lower electronic states (113 atoms): 405 s on 16 vCPUs (Intel Xeon).", "optB88-vdW single points on 4 structures in the DFT code, with a search for lower electronic states (113 atoms): 156 s on 16 vCPUs (AMD EPYC).", "HSE06-D3(BJ) single points on 4 structures in the DFT code, with a search for lower electronic states (113 atoms): 1,153 s on 16 vCPUs (Intel Xeon).", "ωB97M-V single points on 4 structures in the DFT code, with a search for lower electronic states (113 atoms): 1,990 s on 16 vCPUs (AMD EPYC).", "r²SCAN+rVV10 force constants by finite differences in the DFT code, 5 runs (109 to 113 atoms): 136 to 632 s each on 16 vCPUs (AMD EPYC, Intel Xeon).", "r²SCAN+rVV10 force constants by finite differences in the DFT code, 2 runs (2 to 4 atoms): 29 to 72 s each on 8 vCPUs (AMD EPYC).", "HSE06-D3(BJ) single point, with a search for lower electronic states (113 atoms): 366 s on 16 vCPUs (Intel Xeon).", "ωB97M-V single point, with a search for lower electronic states (113 atoms): 414 s on 16 vCPUs (AMD EPYC)."]}